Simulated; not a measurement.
{"formula": "ZrP2O6F2", "space_group": "P-3m1", "property": "electronic permittivity and Born charges", "method": {"name": "HSE06 perturbation theory, with the ions held, on the structure from r²SCAN+rVV10", "program": "dft", "known_error": "In our tests of HSE06 on 19 crystals without moments, the electronic permittivity was typically 2% from the measured one, and at worst 35% too low."}, "notes": ["The indices and the reflectance, at normal incidence, hold well below the gap and above the vibrations, and the polarisability is by Clausius and Mossotti's relation. A single permittivity is a mean over directions, and the single index and the reflectance follow from the mean electronic permittivity. The principal indices are listed lowest first, and the birefringence is their spread.", "Tensors have x along a and y in the plane of a and b, and a Born tensor is that of the atom at its site's listed position, with a row for each direction of the field.", "The structure's stability wasn't tested in HSE06.", "The remaining notes are on the crystal's structure and ground state.", "The gap in r²SCAN+rVV10 is typically 20 to 30% too narrow, by our tests."], "caution": "The crystal's structure or ground state is in some doubt; see the notes after the results.", "structure": {"cell": {"a": 5.464, "c": 5.695}, "sites": [["Zr", "1a", 0, 0, 0], ["P", "2d", "1/3", "2/3", 0.2771], ["O", "6i", 0.1796, 0.8204, 0.2067], ["F", "2d", "1/3", "2/3", 0.549]], "relaxed_in": "r²SCAN+rVV10", "starting_structure": "a calculated one, made by putting other elements into a structure from the Materials Project or the Crystallography Open Database and relaxing it with the learned potential PET-OMat"}, "values": {"electronic_permittivity": 2.61, "refractive_index": 1.62, "principal_refractive_indices": [1.53, 1.658, 1.658], "birefringence": 0.128, "reflectance_below_the_gap": 0.056, "electronic_polarisability_Å3_per_formula_unit": 12.3, "electronic_permittivity_tensor": [[2.75, 0, 0], [0, 2.75, 0], [0, 0, 2.34]], "born_charges_e": [{"site": "Zr", "mean": 5.55, "tensor": [[6.1, 0, 0], [0, 6.1, 0], [0, 0, 4.46]]}, {"site": "P", "mean": 4.14, "tensor": [[4.52, 0, 0], [0, 4.52, 0], [0, 0, 3.39]]}, {"site": "O", "mean": -1.98, "tensor": [[-2.88, 1.01, -0.93], [1.01, -1.72, 0.54], [-0.71, 0.41, -1.35]]}, {"site": "F", "mean": -0.98, "tensor": [[-0.68, 0, 0], [0, -0.68, 0], [0, 0, -1.57]]}]}, "ground_state": {"method": "r²SCAN+rVV10", "program": "dft", "energy_above_hull_meV_per_atom": 0, "magnetic_order": "none"}, "notes_on_the_results": {"notes": ["The remaining notes are on the crystal's structure and ground state.", "The crystal's relaxation moved far from the starting structure."]}, "run_times": {"this_property": ["HSE06 single point (11 atoms, 18 k-points): 7 s on 16 vCPUs (AMD EPYC).", "HSE06 DFPT permittivity and Born charges with their ground state (11 atoms, 18 k-points, further k-points of its own for the field's response): 29 s on 16 vCPUs (AMD EPYC).", "Together these used 9.6 vCPU-minutes."]}}